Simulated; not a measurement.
{"formula": "CuSCN", "space_group": "P6_3mc", "property": "spin–orbit splittings at the band edges", "method": {"name": "r²SCAN with spin–orbit coupling", "program": "dft", "known_error": "In our tests on 11 semiconductors with no atom heavier than tellurium, r²SCAN's split-off energies were typically 5% under the measured ones (in Carrier and Wei, arXiv:cond-mat/0403409), while its gaps are usually too narrow, and its spin splittings have had only one test against measurement (Sakano et al., arXiv:1205.3005)."}, "notes": ["The bands, and so the gap, were made self-consistent with spin–orbit coupling, with no atom moved.", "The remaining notes are on the crystal's structure and ground state.", "r²SCAN puts Cu's and Ag's filled d levels too high, so such a compound's gap is typically 0.6 to 1.1 eV too narrow, and can close."], "structure": {"cell": {"a": 3.789, "c": 10.915}, "sites": [["Cu", "2b", "1/3", "2/3", 0], ["C", "2b", "1/3", "2/3", 0.2793], ["N", "2b", "1/3", "2/3", 0.1726], ["S", "2b", "1/3", "2/3", 0.4315]], "relaxed_in": "r²SCAN", "starting_structure": "a calculated one from the Materials Project"}, "values": {"r²SCAN_gap_without_the_coupling_eV": 2.17, "r²SCAN_gap_with_the_coupling_eV": 2.15, "valence_top_at": "Γ", "conduction_bottom_at": "K", "valence_spin_splitting_meV": 0, "valence_spin_splitting_coefficient_α_eV_Å": "under 0.05", "conduction_spin_splitting_meV": 0}, "measured": ["Measured: band gap 3.6 eV."], "ground_state": {"method": "r²SCAN", "program": "dft", "energy_above_hull_meV_per_atom": 286, "magnetic_order": "none"}, "notes_on_the_results": {"notes": ["Without the coupling, neither edge is a threefold level that lies clear of the other bands, so no split-off energy is given.", "Spins at the valence edge: the band's two branches lie within 1 meV of each other. Near Γ they have no splitting that is linear in k, or one with a coefficient under 0.05 eV Å.", "Spins at the conduction edge: the band's two branches lie within 1 meV of each other. The edge is a valley away from the k-points at which time reversal makes them meet, so it has no Rashba coefficient."]}, "run_times": {"this_property": ["r²SCAN+SOC single point with band energies (8 atoms, 108 k-points, with a search for the band edges): 46 s on 16 vCPUs (AMD EPYC)."]}}